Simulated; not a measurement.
{"material": "amorphous Ti₀.₉B₀.₁O₁.₁₉N₀.₅₁ on GaN", "family": "amorphous insulators on GaN and silicon carbide", "design": {"channel": "GaN", "host": "Ti", "guest": "B", "share": 0.1, "nitrogen": 0.3}, "what": "one cell of amorphous Ti₀.₉B₀.₁O₁.₁₉N₀.₅₁", "formula": "Ti36B4N20O48", "method": "Quenched from the melt with the learned potential PET-MAD, which also gave the vibrations, and relaxed with its cell in r²SCAN (our DFT code). The gap with vibrations is from one snapshot, so its difference from the gap at rest is noisy. A gap is at Γ. It passes over one filled level for every 20 anions, and up to as many empty ones that are spread over fewer than ten atoms. The number of empty levels that are passed over is 1 in r²SCAN, 1 in HSE06, and in dielectric-dependent PBE0 1 at rest and 0 in the snapshot. So those four gaps may not all end on the same level. With no empty level passed over in each, and the same filled ones, the gaps would be 2.28, 3.21, 3.28 and 3.02 eV. Our DFT code is version 0.2.0, and VASP is version 6.6.1, in our patched build r10. PET-MAD gives forces in two ways, as the gradient of its energy and by a quicker direct prediction, which needn't agree with it. This cell was quenched with the gradient, and the glasses in the method's own check against measurements with the direct forces. The optical permittivity is from r²SCAN in VASP.", "check_against_measurements": {"summary": "Barriers for holes were compared with 18 photoemission values from three groups, mostly of simple oxides on GaN. A change of insulator within one group's values was 0.63 eV off, against 1.03 eV for predicting no change, but among the metal oxides alone it was hardly better than predicting no change. Barriers for electrons failed the same check (1.6 eV off, no better than no change), and oxynitrides, the interface's own dipole and the other properties are unchecked.", "properties": {"barrier for holes": {"bar": "missed, with an error in a change of 0.63 eV, where 0.5 was allowed and predicting no change gives 1.03", "least_change_taken_as_resolved": "0.65 eV"}}, "failed": {"barrier for electrons": "an error in a change of 1.63 eV, against a bar of 0.50 and 1.60 for predicting no change"}}, "known_limit": "Against 12 measured cases on GaN and SiC, ten of this method's conduction edges were within about 0.8 eV, as often high as low. MgO's was about 3 eV too low, and that of an oxide of Al and Ti 1.5 eV too high. So a change in the barrier for electrons between insulators was no better than predicting none.", "caveats": ["By our own rule, a cell is partly crystallised if its cations' strongest Bragg peak is over half a perfect crystal's. Glassy ones have 0.15 to 0.4 of it, and some lie between.", "The hybrid's gaps of these glasses can miss those of real films by about 2 eV either way. Silica's is 9.9 eV against a measured 8.9 (Afanas'ev and Stesmans, 2000), and MgO's barriers on GaN are 2.3 eV for holes and 0.1 for electrons, against a measured 1.2 and 2.8 (Supardan and colleagues, 2019)."], "quench_ps": 14.7, "partly_crystallised": false, "density_g_cm3": 3.484, "optical_permittivity_zz": 6.044, "gap_ev": {"r2scan": 2.452, "hse06": 3.374, "dielectric_dependent_pbe0": 3.445, "dielectric_dependent_pbe0_with_vibrations": 3.016}, "cations": {"B": {"anions_around": 3.0, "median_bond_angstrom": 1.39}, "Ti": {"anions_around": 5.333, "median_bond_angstrom": 1.966}}, "largest_force_left_ev_angstrom": 0.051, "structure_from_learned_potential": {"lattice_angstrom": [[11.075, 0.0, 0.0], [0.0, 11.075, 0.0], [0.0, 0.0, 11.075]], "sites_fractional": [["Ti", 0.8579, 0.418, 0.7601], ["O", 0.4012, 0.7955, 0.2876], ["N", 0.5985, 0.9023, 0.5572], ["Ti", 0.9251, 0.866, 0.7931], ["Ti", 0.4428, 0.1841, 0.866], ["Ti", 0.4605, 0.7006, 0.9236], ["O", 0.1012, 0.2699, 0.3122], ["Ti", 0.0609, 0.5532, 0.6965], ["Ti", 0.877, 0.4413, 0.4572], ["O", 0.2019, 0.8425, 0.6312], ["Ti", 0.8918, 0.2458, 0.0826], ["N", 0.7043, 0.7772, 0.1287], ["O", 0.5876, 0.2076, 0.2682], ["Ti", 0.624, 0.8032, 0.705], ["Ti", 0.5173, 0.7404, 0.1814], ["Ti", 0.5793, 0.0587, 0.6551], ["Ti", 0.0205, 0.5234, 0.0126], ["O", 0.7948, 0.601, 0.4269], ["Ti", 0.3035, 0.513, 0.0902], ["O", 0.5132, 0.274, 0.9809], ["O", 0.1313, 0.8105, 0.3572], ["N", 0.5386, 0.9889, 0.3158], ["O", 0.3469, 0.19, 0.284], ["Ti", 0.1862, 0.7925, 0.7896], ["O", 0.1651, 0.4155, 0.6778], ["O", 0.5433, 0.158, 0.5214], ["B", 0.3252, 0.0493, 0.5921], ["N", 0.4898, 0.8512, 0.0463], ["O", 0.9262, 0.2739, 0.4851], ["N", 0.4376, 0.624, 0.0898], ["N", 0.9385, 0.782, 0.2171], ["O", 0.0334, 0.7039, 0.0145], ["O", 0.3514, 0.305, 0.7825], ["O", 0.3748, 0.7184, 0.5106], ["Ti", 0.9757, 0.1515, 0.8471], ["O", 0.8196, 0.1987, 0.9272], ["O", 0.5939, 0.1782, 0.794], ["N", 0.1607, 0.5766, 0.1625], ["O", 0.2238, 0.4913, 0.4003], ["Ti", 0.6553, 0.8747, 0.9925], ["O", 0.2552, 0.2049, 0.0902], ["O", 0.0782, 0.8931, 0.8562], ["N", 0.128, 0.2204, 0.8264], ["Ti", 0.354, 0.4486, 0.4911], ["Ti", 0.3341, 0.9151, 0.012], ["O", 0.9126, 0.2638, 0.7252], ["N", 0.9428, 0.0355, 0.4732], ["Ti", 0.8656, 0.7337, 0.0648], ["N", 0.9035, 0.5054, 0.6169], ["B", 0.4091, 0.6631, 0.6189], ["O", 0.6187, 0.9453, 0.795], ["O", 0.3009, 0.382, 0.1987], ["B", 0.7587, 0.4859, 0.1128], ["O", 0.9437, 0.0333, 0.7353], ["O", 0.3643, 0.997, 0.4818], ["Ti", 0.9855, 0.9032, 0.3506], ["N", 0.0153, 0.3641, 0.0867], ["O", 0.4925, 0.4774, 0.4093], ["O", 0.193, 0.6216, 0.7877], ["O", 0.8328, 0.8473, 0.929], ["N", 0.3223, 0.8056, 0.8868], ["N", 0.6766, 0.5085, 0.2139], ["Ti", 0.2021, 0.7492, 0.4971], ["N", 0.2132, 0.4394, 0.9594], ["N", 0.7484, 0.3566, 0.0787], ["O", 0.6077, 0.7206, 0.3484], ["O", 0.0158, 0.1428, 0.0132], ["O", 0.4669, 0.7263, 0.7053], ["Ti", 0.7782, 0.7668, 0.3063], ["Ti", 0.1103, 0.7448, 0.1665], ["Ti", 0.9769, 0.1652, 0.3433], ["Ti", 0.2931, 0.4759, 0.8114], ["N", 0.8761, 0.8014, 0.4601], ["O", 0.7477, 0.0911, 0.6001], ["Ti", 0.2273, 0.2553, 0.6795], ["Ti", 0.778, 0.9382, 0.5047], ["O", 0.209, 0.8603, 0.1126], ["Ti", 0.4756, 0.8699, 0.4179], ["O", 0.2148, 0.1042, 0.603], ["Ti", 0.6797, 0.0556, 0.2324], ["O", 0.9764, 0.7191, 0.7228], ["N", 0.9787, 0.4902, 0.8444], ["O", 0.4064, 0.0601, 0.6866], ["Ti", 0.6724, 0.2863, 0.9229], ["Ti", 0.6392, 0.5451, 0.3693], ["O", 0.6966, 0.657, 0.6413], ["Ti", 0.1417, 0.2747, 0.9934], ["O", 0.0286, 0.0326, 0.2588], ["N", 0.8308, 0.1981, 0.2433], ["O", 0.7047, 0.4114, 0.8285], ["O", 0.4228, 0.5409, 0.8741], ["O", 0.7238, 0.3846, 0.4109], ["O", 0.3302, 0.3001, 0.5391], ["O", 0.6792, 0.0262, 0.0736], ["Ti", 0.4666, 0.1282, 0.3812], ["O", 0.979, 0.477, 0.3384], ["O", 0.6182, 0.7343, 0.8828], ["O", 0.1084, 0.6338, 0.5472], ["Ti", 0.7022, 0.3215, 0.2518], ["Ti", 0.8457, 0.685, 0.5892], ["B", 0.3021, 0.2545, 0.1923], ["N", 0.7689, 0.9393, 0.3268], ["N", 0.8518, 0.5634, 0.0669], ["O", 0.8033, 0.8504, 0.6691], ["Ti", 0.1277, 0.4328, 0.2829], ["O", 0.3756, 0.5438, 0.634], ["O", 0.3709, 0.059, 0.9399], ["Ti", 0.8992, 0.1432, 0.595]]}, "structure_after_r2scan": {"lattice_angstrom": [[11.154, -0.146, 0.488], [-0.146, 10.939, 0.227], [0.488, 0.227, 11.023]], "sites_fractional": [["Ti", 0.8741, 0.4077, 0.7447], ["O", 0.3819, 0.7827, 0.3348], ["N", 0.6028, 0.9115, 0.584], ["Ti", 0.9396, 0.8625, 0.7789], ["Ti", 0.4394, 0.1924, 0.8618], ["Ti", 0.4616, 0.7022, 0.95], ["O", 0.0869, 0.2631, 0.2883], ["Ti", 0.0792, 0.5712, 0.6647], ["Ti", 0.8651, 0.4465, 0.4435], ["O", 0.2487, 0.8472, 0.6471], ["Ti", 0.8641, 0.238, 0.061], ["N", 0.716, 0.779, 0.1415], ["O", 0.5709, 0.2006, 0.2599], ["Ti", 0.6382, 0.8009, 0.7379], ["Ti", 0.4957, 0.7446, 0.2078], ["Ti", 0.5751, 0.0803, 0.6359], ["Ti", 0.0091, 0.5131, 0.986], ["O", 0.7787, 0.6017, 0.4249], ["Ti", 0.3061, 0.5057, 0.0834], ["O", 0.5044, 0.2876, 0.9682], ["O", 0.145, 0.8519, 0.4042], ["N", 0.5151, 0.9778, 0.3], ["O", 0.3267, 0.1678, 0.2762], ["Ti", 0.2107, 0.7938, 0.8017], ["O", 0.1855, 0.4256, 0.6698], ["O", 0.5455, 0.1511, 0.4973], ["B", 0.3217, 0.0469, 0.6026], ["N", 0.4925, 0.8535, 0.0636], ["O", 0.9025, 0.2745, 0.4612], ["N", 0.4346, 0.6237, 0.1176], ["N", 0.9465, 0.7718, 0.2187], ["O", 0.042, 0.6901, 0.0028], ["O", 0.3498, 0.3152, 0.7875], ["O", 0.434, 0.7364, 0.5405], ["Ti", 0.9784, 0.1505, 0.8309], ["O", 0.823, 0.2314, 0.8858], ["O", 0.5905, 0.1865, 0.7803], ["N", 0.174, 0.573, 0.1698], ["O", 0.2028, 0.4523, 0.4153], ["Ti", 0.6607, 0.8835, 0.9913], ["O", 0.2331, 0.1919, 0.0904], ["O", 0.0827, 0.8851, 0.8434], ["N", 0.1328, 0.215, 0.8303], ["Ti", 0.33, 0.4687, 0.5144], ["Ti", 0.3382, 0.9177, 0.0331], ["O", 0.9555, 0.2654, 0.6911], ["N", 0.9435, 0.0352, 0.4615], ["Ti", 0.8646, 0.733, 0.065], ["N", 0.9214, 0.5091, 0.5944], ["B", 0.4379, 0.6691, 0.6483], ["O", 0.6388, 0.9409, 0.8321], ["O", 0.2926, 0.3676, 0.1905], ["B", 0.7445, 0.4835, 0.1017], ["O", 0.9484, 0.0299, 0.7242], ["O", 0.3641, 0.9903, 0.4943], ["Ti", 0.0059, 0.9002, 0.3534], ["N", 0.9833, 0.3525, 0.0676], ["O", 0.4648, 0.5039, 0.4121], ["O", 0.1863, 0.6255, 0.7871], ["O", 0.8445, 0.8394, 0.9226], ["N", 0.3236, 0.8033, 0.9177], ["N", 0.6663, 0.504, 0.211], ["Ti", 0.2687, 0.7898, 0.4868], ["N", 0.1889, 0.4308, 0.9619], ["N", 0.7245, 0.3542, 0.0677], ["O", 0.6022, 0.7176, 0.3532], ["O", 0.9822, 0.1276, 0.9999], ["O", 0.4797, 0.7251, 0.7456], ["Ti", 0.7785, 0.7656, 0.3102], ["Ti", 0.105, 0.7302, 0.1456], ["Ti", 0.9593, 0.16, 0.318], ["Ti", 0.2816, 0.4784, 0.8191], ["N", 0.8767, 0.8034, 0.4525], ["O", 0.7513, 0.0985, 0.603], ["Ti", 0.2384, 0.256, 0.6806], ["Ti", 0.7826, 0.9405, 0.513], ["O", 0.204, 0.8636, 0.1373], ["Ti", 0.5352, 0.8604, 0.4352], ["O", 0.2148, 0.1067, 0.6075], ["Ti", 0.6708, 0.0488, 0.2346], ["O", 0.9856, 0.7195, 0.6867], ["N", 0.9816, 0.4907, 0.8222], ["O", 0.4001, 0.0746, 0.6908], ["Ti", 0.6665, 0.3016, 0.9065], ["Ti", 0.6254, 0.5334, 0.3703], ["O", 0.6974, 0.657, 0.6555], ["Ti", 0.123, 0.2615, 0.9964], ["O", 0.0114, 0.0278, 0.2387], ["N", 0.809, 0.1912, 0.2349], ["O", 0.7123, 0.4254, 0.8047], ["O", 0.3901, 0.5458, 0.915], ["O", 0.7036, 0.3822, 0.4087], ["O", 0.349, 0.3115, 0.5444], ["O", 0.6911, 0.0319, 0.0717], ["Ti", 0.4431, 0.1102, 0.3693], ["O", 0.9717, 0.4816, 0.3221], ["O", 0.6263, 0.7243, 0.9063], ["O", 0.1952, 0.6416, 0.539], ["Ti", 0.6886, 0.3152, 0.2504], ["Ti", 0.845, 0.6821, 0.5858], ["B", 0.2821, 0.238, 0.1884], ["N", 0.7229, 0.9299, 0.3546], ["N", 0.8434, 0.5609, 0.0505], ["O", 0.8075, 0.8487, 0.671], ["Ti", 0.13, 0.43, 0.2862], ["O", 0.3933, 0.5515, 0.6573], ["O", 0.3745, 0.0599, 0.9468], ["Ti", 0.9043, 0.1503, 0.5794]]}, "run_times": ["r²SCAN and HSE06 on the channel's crystal in our DFT code (4 atoms): 11 s on 16 vCPUs (Intel Xeon).", "melt and quench of the insulator on the channel with PET-MAD, 10 runs (292 atoms): 612 to 6,033 s each on 16 vCPUs (AMD EPYC, Intel Xeon).", "r²SCAN relaxation of the stack in our DFT code, 10 runs (382 atoms): 418 to 1,935 s each on 16 vCPUs (AMD EPYC, Intel Xeon).", "melt, quench and vibrations of the glass with PET-MAD, on its energy's gradient, 6 runs (108 atoms): 3,358 to 4,838 s each on 4 vCPUs (AMD EPYC).", "r²SCAN relaxation of the glass in our DFT code, 6 runs (108 atoms): 186 to 357 s each on 16 vCPUs (AMD EPYC, Intel Xeon).", "levels of the glass in our DFT code, once with HSE06 and twice with dielectric-dependent PBE0, 6 runs (108 atoms): 272 to 725 s each on 16 vCPUs (AMD EPYC, Intel Xeon)."]}